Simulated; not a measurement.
{"formula": "Tl2PtAs2S6", "space_group": "P-3", "property": "Bader charges", "method": {"name": "r²SCAN+rVV10, with Bader's analysis of the density", "program": "our DFT code", "known_error": "In our tests on over 100 crystals, our DFT code's and VASP's mean charges of an element differed by 0.01 e in the median, and by about 0.3 e at most, in perchlorates, where our DFT code's match a calculation with all the electrons."}, "notes": ["A Bader charge is not an oxidation state: in a salt it's usually smaller, and in an alloy it also counts how the atoms share the space.", "Our own script averages the atoms' charges, and gives any maximum of the density on a bond between two like atoms of a non-metal or metalloid to those atoms.", "The values leave out spin–orbit coupling.", "The remaining notes are on the crystal's structure and ground state.", "Without spin–orbit coupling, a narrow gap in r²SCAN+rVV10 of a compound of Sb, Te, Hg or Tl can be too wide as well as too narrow."], "values": {"mean_charges_e": {"Tl": 0.65, "Pt": 0.55, "As": 0.81, "S": -0.57}, "mean_basin_volumes_Å3": {"Tl": 28.6, "Pt": 15.8, "As": 17.9, "S": 24.7}}, "structure": {"cell": {"a": 6.491, "c": 7.052}, "sites": [["Tl", "2d", "1/3", "2/3", 0.3935], ["Pt", "1a", 0, 0, 0], ["As", "2d", "1/3", "2/3", 0.9466], ["S", "6g", 0.1164, 0.3244, 0.7844]], "relaxed_in": "r²SCAN+rVV10", "starting_structure": "a calculated one, made by putting other elements into a structure from the Materials Project or the Crystallography Open Database and relaxing it with the learned potential PET-OMat"}, "ground_state": {"method": "r²SCAN+rVV10", "program": "our DFT code", "energy_above_hull_meV_per_atom": 11, "magnetic_order": "none"}, "run_times": {"this_property": ["Our DFT code, r²SCAN+rVV10 single point with Bader charges (11 atoms, 144 k-points): 32 s on 4 vCPUs (Intel Xeon)."]}}